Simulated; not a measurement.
{"formula": "MgNiSiO4", "space_group": "Pnma", "property": "effective masses", "method": {"name": "r²SCAN+U without spin–orbit coupling or phonons, as the bare bands' conductivity masses, averaged over each edge's carriers at 300 K", "program": "The DFT code and BoltzTraP2 26.3.1"}, "notes": ["A carrier's mass is the harmonic mean over directions.", "The distance to the next band is the least at one k-point, among the states within 0.1 eV of the edge.", "The moments are held in their order, which a real crystal may have lost at 300 K. Another order, even of nearly the same energy, can halve or double a heavy mass.", "Values are capped at 50 mₑ. A heavier mass is only rough, and the interpolation's noise can make it far too light.", "These masses can depend strongly on the U, and with the same U two codes differed by a quarter in one of our tests. Real carriers in such a crystal may hop as small polarons, which are left out.", "Coordinates of k are in the reciprocal axes of the conventional cell.", "The remaining notes are on the crystal's structure and ground state.", "In our tests on oxides of divalent Mn or Ni, the gap in r²SCAN with a U was mostly too narrow, by up to 1.8 eV.", "r²SCAN+U can choose the wrong magnetic order, or give one to a crystal that really has none."], "caution": "Some of these results are doubtful; see the notes after them.", "structure": {"cell": {"a": 10.073, "b": 5.961, "c": 4.755}, "sites": [["Mg", "4a", 0, 0, 0], ["Ni", "4c", 0.2262, 0.25, 0.4954], ["Si", "4c", 0.405, 0.25, 0.9288], ["O", "4c", 0.0538, 0.25, 0.7208], ["O", "4c", 0.4092, 0.25, 0.2681], ["O", "8d", 0.1639, 0.5313, 0.2768]], "relaxed_in": "r²SCAN+U (U = 2.4 eV on Ni)", "starting_structure": "a calculated one from the Materials Project"}, "values": {"electron_mass_mₑ": 8.2, "electron_masses_by_direction_mₑ": {"along b": 3.1, "along a": 25, "along c": "over 50"}, "electron_density_of_states_mass_mₑ": 12, "effective_density_of_conduction_states_at_300_K_per_cm3": 1.1e+21, "conduction_bottom_at": "zone-boundary point k = (0, 0.5, 0.5)", "distance_to_the_next_conduction_band_of_its_spin_eV": 0.0, "hole_mass_mₑ": 8.8, "hole_masses_by_direction_mₑ": {"along b": 3.7, "along a": 17, "along c": "over 50"}, "hole_density_of_states_mass_mₑ": 13, "effective_density_of_valence_states_at_300_K_per_cm3": 1.2e+21, "valence_top_at": "Γ", "distance_to_the_next_valence_band_of_its_spin_eV": 0.0}, "ground_state": {"method": "r²SCAN+U", "program": "dft", "energy_above_hull_meV_per_atom": 29, "magnetic_order": "antiferromagnetic"}, "notes_on_the_results": {"notes": ["Electrons, whose edge lies at the zone-boundary point k = (0, 0.5, 0.5): 3.11 mₑ along b, 25.1 along a and 290 along c, with a harmonic mean of 8.23. Their density-of-states mass, with all bands and valleys, is 12.4 mₑ. At the edge's own wavevector, the next band of its spin lies 0.06 eV higher. Among the states within 0.1 eV of the edge, that vertical distance falls to zero.", "Holes, whose edge lies at Γ: 3.68 mₑ along b, 17.3 along a and 86 along c, with a harmonic mean of 8.79. Their density-of-states mass, with all bands and valleys, is 12.8 mₑ. At the edge's own wavevector, the next band of its spin lies 0.05 eV lower. Among the states within 0.1 eV of the edge, that vertical distance falls to zero.", "The remaining notes are on the crystal's structure and ground state.", "The crystal lies 29 meV per atom above another structure of this formula, one from OQMD in space group Pnma too but with its atoms arranged differently."], "on_the_method": {"known_error": "We have no test on magnets or on bands as narrow as its electrons' and holes', whose masses depend strongly on the functional and the U, and whose real carriers often hop as small polarons."}}, "run_times": {"this_property": ["r²SCAN+U single point with band energies, 6 runs (28 atoms, 144 k-points, spin-polarised): from 22 s (bands at 1 k-point) to 3.7 min (bands at 320 k-points) on 16 vCPUs (AMD EPYC), summing to 11 min.", "BoltzTraP2, band interpolation and Boltzmann transport (28 atoms, 22 bands, 387 irreducible k-points): 9 s on 4 vCPUs (AMD EPYC).", "Together these used 3.0 vCPU-hours."]}}